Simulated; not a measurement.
{"formula": "SrTeSe2", "space_group": "Cmc2_1", "property": "electric field gradients and quadrupole couplings", "method": {"name": "r²SCAN+rVV10", "program": "dft", "known_error": "In our tests on 74 crystals, 83 quadrupole couplings of various elements lay typically 10% from the measured ones, and within 25% four times in five, though small ones can be far off."}, "notes": ["The gradients are for atoms at rest. Vzz is the tensor's principal value of largest size. A coupling is the size of eQVzz/h, for the isotope's tabulated quadrupole moment Q (Stone, IAEA, INDC(NDS)-0833, 2021).", "Spin–orbit coupling is left out, which can move the gradients at and beside Te. In our tests it moved some heavy elements' by next to nothing, and Bi's in Bi₂Se₃ by over half.", "The remaining notes are on the crystal's structure and ground state.", "Without spin–orbit coupling, a narrow gap in r²SCAN+rVV10 of a compound of Sb, Te, Hg or Tl can be too wide as well as too narrow."], "values": {"sites": {"Sr": {"Vzz_1e21_V_per_m2": 3.15, "asymmetry": 0.34, "Vzz_axis": "at 71° to its shortest bond (to Se)", "isotope": "87Sr", "quadrupole_coupling_size_MHz": 23.2, "highest_NQR_line_MHz": 3.83}, "Te": {"Vzz_1e21_V_per_m2": -94.7, "asymmetry": 0.24}, "Se": {"Vzz_1e21_V_per_m2": 45.8, "asymmetry": 0.08}}}, "structure": {"cell": {"a": 8.001, "b": 8.857, "c": 7.06}, "sites": [["Sr", "4a", 0, 0.152, 0], ["Te", "4a", 0, 0.246, 0.48], ["Se", "8b", 0.2403, 0.1056, 0.6514]], "relaxed_in": "r²SCAN+rVV10", "starting_structure": "a calculated one from the Alexandria database"}, "ground_state": {"method": "r²SCAN+rVV10", "program": "dft", "energy_above_hull_meV_per_atom": 63, "magnetic_order": "none"}, "run_times": {"this_property": ["r²SCAN+rVV10 single point with electric field gradients (8 atoms, 150 k-points): 20 s on 4 vCPUs (AMD EPYC)."]}}